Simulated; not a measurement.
{"material": "amorphous As₂₄Ge₁₃Te₆₃", "family": "selector and phase-change alloys", "design": {"base": "Te", "second": "As", "second_percent": 24, "third": "Ge", "third_percent": 13, "fourth": null, "fourth_percent": 0}, "nominal_atomic_percent": {"As": 24.0, "Ge": 13.0, "Te": 63.0}, "method": "A learned potential (a NEP) cooled 6 melts of about 100 atoms (starting temperature 1200 K) at 0.7 K/ps, under 0.3 GPa, and another, PET-MAD, annealed them. r²SCAN+rVV10 then relaxed each glass's atoms and volume at 0 K. The melts were cooled under a load, which was chosen to bring six trial glasses near their measured densities. So fast a quench leaves more disorder than a real glass has, and the composition may really crystallise or unmix. The cells were relaxed in r²SCAN+rVV10 at one k-point, without spin, first by VASP and then more tightly by our DFT code, which moved a cell's atoms by up to 0.57 Å. The density, the neighbours, the spectrum and HSE06's levels are our DFT code's, of the cells as it left them. The moduli, the formation energy and any dielectric constant are VASP's, of the cells as VASP had left them. A cell counts as relaxed if no force is over 0.15 eV/Å. A learned potential proposes how the ions follow a strain or a field, and directions in which it slides are pinned. That can leave one cell's modulus a fifth too high. The moduli are Voigt's averages, an upper bound. Neighbours are counted within 0.4 Å of the sum of their covalent radii but not across four-membered rings, and their means are over the atoms. The mean bond length averages each kind of bond's median. The formation energy is from the elements' crystals and molecules, whose runs had their own cutoff and k-meshes, with no correction. The electrons' responses are plain r²SCAN's. The spectrum is our DFT code's, of independent electrons on a 2×2×2 mesh, with the empty bands raised by HSE06's shift. Tauc's line is fitted where α is 100,000 to 400,000 per cm. The index is at 1550 nm, from that spectrum alone. The index leaves out the defects' absorption, below the Tauc gap or under 0.25 eV in r²SCAN. From that cut up to the foot of the range of Tauc's fit, or to 0.2 eV above the cut if that is higher, ε₂ is capped by a curve of Tauc's form, (1 − cut/E)², which is scaled to meet the spectrum there, so that ε₂ falls to zero with no step. That shape is a choice. The index's standard error holds the cut and the cap still. A nearly gapless cell's index can be a fifth from the others'. In plain r²SCAN the mean gap of the cells is 0.56 eV at Γ, but 0.43 eV on the spectrum's mesh, so a gap at Γ can overstate a cell's band gap.", "check_against_measurements": {"summary": "Against measurements on chalcogenide films and glasses, this method's mean error, and its root-mean-square error in a change, were: density 3% low and 4% (32 cases, and 1 with no value); Young's modulus 14% low and 20% (32 cases); index 7% high and 11% (18 cases); dielectric constant κ 4% high and 24% (8 cases, and 2 with no value); Tauc gap 22% low and 29% (27 cases). Over amorphous materials of all sorts, they were 1% high and 2% for 50 bond lengths, and 1% high and 13% for 53 coordination numbers. Between like materials the Tauc gap did no better than predicting no change. There were too few cases to judge dielectric constant κ. No formation energy or thermal conductivity was compared. The check didn't have the cap on the spectrum, or our DFT code's relaxation, spectra and levels, so the errors with those are untested.", "properties": {"density": {"bar": "met", "least_change_taken_as_resolved": "10%"}, "Young's modulus": {"bar": "missed, with an error in a change of 20%, against a bar of 13% and 44% for predicting no change", "least_change_taken_as_resolved": "22%"}, "refractive index": {"bar": "missed, with an error in a change of 11%, against a bar of 3.5% and 22% for predicting no change", "least_change_taken_as_resolved": "13%"}, "mean bond length": {"bar": "missed, with an error in a change of 2.7% among films, against a bar of 2% and 22% for predicting no change", "least_change_taken_as_resolved": "4%"}, "mean coordination number": {"bar": "missed, with an error in a change of 13% (15% among films), against a bar of 10% and 69% for predicting no change", "least_change_taken_as_resolved": "17%"}}, "failed": {"Tauc gap, between like materials": "an error in a change of 29%, against a bar of 9% and 24% for predicting no change"}}, "density_g_per_cm3": {"mean": 5.316, "standard_error": 0.027, "cells": 6}, "youngs_modulus_gpa": null, "refractive_index": {"mean": 4.136, "standard_error": 0.048, "cells": 6}, "static_dielectric_constant": {"mean": 22.429, "standard_error": 2.064, "cells": 2}, "tauc_gap_ev": {"mean": 0.728, "standard_error": 0.021, "cells": 6}, "mean_coordination": {"mean": 2.563, "standard_error": 0.018, "cells": 6}, "mean_bond_length_angstrom": {"mean": 2.649, "standard_error": 0.004, "cells": 6}, "formation_energy_ev_per_atom": {"mean": 0.09, "standard_error": 0.004, "cells": 6}, "reuss_lower_bound_on_youngs_modulus_gpa": null, "neighbours": {"As": {"As": {"number": 0.972, "median_distance_angstrom": 2.497}, "Ge": {"number": 0.278, "median_distance_angstrom": 2.49}, "Te": {"number": 1.771, "median_distance_angstrom": 2.644}}, "Ge": {"As": {"number": 0.513, "median_distance_angstrom": 2.49}, "Ge": {"number": 0.051, "median_distance_angstrom": 2.528}, "Te": {"number": 3.295, "median_distance_angstrom": 2.629}}, "Te": {"As": {"number": 0.675, "median_distance_angstrom": 2.644}, "Ge": {"number": 0.68, "median_distance_angstrom": 2.629}, "Te": {"number": 0.767, "median_distance_angstrom": 2.813}}}, "spectrum": {"note": "Near and below the gap it includes the defect states that so fast a quench leaves. There one cell's transition can dominate, and so coarse a mesh can exaggerate it.", "photon_energy_ev": [0.2, 0.7, 1.2, 1.7, 2.2, 2.7, 3.2, 3.7], "epsilon_2": [0.0, 0.681, 5.849, 11.336, 14.351, 14.95, 13.926, 12.678]}, "each_cells_hse06_gap_between_levels_at_gamma_ev": [0.768, 0.927, 0.985, 0.761, 0.81, 0.763], "hse06_shift_of_the_spectrum_ev": 0.327, "each_cells_refractive_index": [4.174, 4.062, 4.029, 4.174, 4.039, 4.332], "notes_on_the_results": {"why_null": "Values of youngs_modulus_gpa and reuss_lower_bound_on_youngs_modulus_gpa that aren't known to be sound are left out.", "remarks": ["Cell 2 gave no response to a field. As VASP had left it, its gap in r²SCAN is under 0.25 eV, which is too narrow for a finite field.", "Cell 4 gave no response to a field. As VASP had left it, its gap in r²SCAN is under 0.25 eV on the spectrum's finer mesh, which is too narrow for a finite field, and its response is left out.", "HSE06's highest filled and lowest empty levels at Γ may be a defect's.", "HSE06's shift is how much further apart it puts the six levels on each side of the gap, on average, than r²SCAN does.", "Tauc's line is fitted to the cells' mean r²SCAN spectrum of independent electrons, raised by HSE06's shift, where α is 100,000 to 400,000 cm⁻¹.", "The cells that have a spectrum have a mean density of 5.316 g/cm³.", "These cells' mean spectrum absorbs at the index's wavelength (α is about 10,000 cm⁻¹, before any cap), so that figure is the real part.", "The index depends on the place and the shape of its cut. With a linear ramp from 0.2 eV below the cut to 0.2 eV above it, in place of the cap, it would be 4.202."]}, "run_times": ["melt and quench on a learned NEP in LAMMPS, and an anneal on PET-MAD-S 1.6, 6 runs (100 atoms): 1,277 to 1,502 s each on 4 vCPUs (AMD EPYC).", "r²SCAN+rVV10 relaxation in our DFT code, 6 runs (100 atoms): 113 to 308 s each on 8 vCPUs (AMD EPYC, Intel Xeon).", "r²SCAN optical spectrum and HSE06 levels in our DFT code, 6 runs (100 atoms): 127 to 503 s each on 16 vCPUs (AMD EPYC, Intel Xeon)."]}